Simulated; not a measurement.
{"formula": "Sr6ZnRu2O12", "space_group": "C2/m", "property": "Mössbauer parameters", "of": {"nucleus": "99Ru"}, "method": {"name": "r²SCAN", "program": "dft", "known_error": "In our tests its isomer shifts missed 11 measured ones by 0.06 mm/s on average, of a range of 1.9."}, "notes": ["The parameters are for atoms at rest. Velocities are for the γ ray of 89.4 keV. The coupling is eQVzz, for the excited level's tabulated quadrupole moment Q of +231 mb (Stone, IAEA, INDC(NDS)-0833, 2021).", "The hyperfine field rests on the calculated magnetic order, leaves out its orbital and dipolar parts, which can be as large, and isn't given as a value. In our tests on two oxides, with parallel spins, it was 0.9 and 2.9 times the measured one.", "The isomer shift is against Ru metal, from the density at the nucleus by a straight line that is fitted to the measured shifts of 11 sites. Four of those are complex ions, which we calculated in salts of our own choice. We haven't compared this nucleus's calculated couplings with measured ones.", "The gradients are those of the magnetic state, whose order, uneven filling of the orbitals or slight distortion can give a site a gradient or an asymmetry that the structure's symmetry forbids.", "The gradient at Ru depends on how its open d shell is filled, which spin–orbit coupling, left out here, can change. In our tests on four salts of Fe with nearly degenerate d orbitals, the splittings were mostly 1.6 to 3 times too large.", "The remaining notes are on the crystal's structure and ground state.", "r²SCAN can choose the wrong magnetic order, or give one to a crystal that really has none."], "caution": "The crystal's structure or ground state is in some doubt; see the notes after the results.", "values": {"sites": {"Ru": {"isomer_shift_mm_per_s": 0.07, "quadrupole_coupling_mm_per_s": 0.07, "Vzz_1e21_V_per_m2": 0.89, "asymmetry": 0.76, "Vzz_axis": "towards a neighbouring O", "contact_hyperfine_field_T": null}}}, "structure": {"cell": {"a": 16.658, "b": 5.558, "c": 6.867, "beta": 113.82}, "sites": [["Sr", "4i", 0.1126, 0, 0.7093], ["Sr", "4i", 0.2079, 0, 0.2901], ["Sr", "4i", 0.4516, 0, 0.7136], ["Zn", "2a", 0, 0, 0], ["Ru", "4i", 0.3331, 0, 0.0012], ["O", "4e", 0.25, 0.25, 0], ["O", "4i", 0.0559, 0, 0.3294], ["O", "4i", 0.2799, 0, 0.6825], ["O", "4i", 0.385, 0, 0.3173], ["O", "8j", 0.0872, 0.2609, 0]], "relaxed_in": "r²SCAN", "starting_structure": "a calculated one from the Materials Project"}, "ground_state": {"method": "r²SCAN", "program": "dft", "energy_above_hull_meV_per_atom": 0, "magnetic_order": "antiferromagnetic"}, "notes_on_the_results": {"notes": ["At Ru the calculation gives a contact hyperfine field of size 46.2 T.", "By Löwdin's projections, Ru's d orbitals hold 6.00 electrons, and dxy + dx²−y² − (dxz + dyz)/2 − dz² is −0.04, with z along the axis of Vzz. These counts move charge from anions to cations, so they compare only between sites with like neighbours, and to about 0.03 electron. A positive imbalance makes Vzz more positive, but uneven p orbitals, which aren't counted, often outweigh it.", "The remaining notes are on the crystal's structure and ground state.", "Without a U, the gap in r²SCAN of a compound with moments on an open d shell can be several times too narrow.", "The ground state leaves out spin–orbit coupling, which is strong on Ru, and can change or remove the moments, and with them the order and any gap."]}, "run_times": {"this_property": ["r²SCAN single point with electric field gradients (21 atoms, 196 k-points, spin-polarised): 57 s on 16 vCPUs (AMD EPYC).", "r²SCAN single point (21 atoms, 196 k-points, spin-polarised): 74 s on 16 vCPUs (AMD EPYC).", "Together these used 35 vCPU-minutes."]}}